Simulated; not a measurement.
{"formula": "C28H34CuN4O6", "space_group": "P-1", "property": "magnetic ground state among collinear orders", "method": {"name": "r²SCAN+rVV10", "program": "dft", "known_error": "On insulators without a U in our tests, it told rightly whether a magnet has a net moment or is an antiferromagnet in 124 of 135, missed measured ordered moments by 0.4 μB on average, and gave an order to 9 of 22 that really have none. Its competing phases and elements may have used one too. Put on one zero, their energies agreed within 0.13 meV per atom in nine of ten, but about one magnetic run in fifty ended in another state."}, "notes": ["The moments are spins alone, and a site's is that within a sphere whose radius is about 0.4 of its atom's shortest bond.", "A label such as N1 counts that element's sites, in the structure's order.", "r²SCAN binds monovalent Cu in oxides too weakly against divalent Cu and the metal, by about 0.1 eV for each Cu atom in our test against measurement. So it makes Cu₂O unstable against CuO and Cu, though the real one is stable.", "Without a U, the gap in r²SCAN+rVV10 of a compound with moments on an open d shell can be several times too narrow."], "caution": "Some of these results are doubtful; see the notes after them.", "values": {"magnetic_order": "ferromagnetic", "kind_of_order_is_decided_in_this_method": false, "net_moment_μB_per_formula_unit": 1.0, "magnetisation_T": 0.018, "site_moments_μB": {"N1": 0.05, "Cu": 0.66, "O1": 0.07}}, "structure": {"cell": {"a": 7.521, "b": 9.254, "c": 11.025, "alpha": 75.28, "beta": 75.46, "gamma": 65.44}, "sites": [["N", "2i", 0.0318, 0.1685, 0.0618], ["N", "2i", 0.186, 0.2147, 0.0067], ["H", "2i", -0.0638, 0.4659, 0.7737], ["H", "2i", 0.2584, 0.2369, 0.3668], ["H", "2i", 0.2456, 0.1146, 0.5954], ["H", "2i", 0.1845, 0.4343, 0.7639], ["H", "2i", 0.3044, 0.4995, 0.0669], ["H", "2i", 0.2788, 0.1759, 0.9254], ["H", "2i", 0.2155, 0.8406, 0.6685], ["H", "2i", 0.3201, 0.8115, 0.8035], ["H", "2i", 0.3684, 0.5879, 0.3317], ["H", "2i", 0.3542, 0.4606, 0.5596], ["H", "2i", 0.4878, 0.3081, 0.0407], ["H", "2i", 0.3907, 0.8963, 0.3825], ["H", "2i", 0.361, 0.4387, 0.918], ["H", "2i", 0.3534, 0.6438, 0.7376], ["H", "2i", 0.2899, 0.0291, 0.2475], ["H", "2i", 0.4262, 0.7953, 0.185], ["H", "2i", 0.4756, -0.0085, 0.7275], ["Cu", "1a", 0, 0, 0], ["C", "2i", -0.0266, 0.6455, 0.8389], ["C", "2i", 0.1204, 0.2743, 0.4329], ["C", "2i", 0.1139, 0.2053, 0.5603], ["C", "2i", 0.0729, 0.8166, 0.2166], ["C", "2i", 0.063, 0.7459, 0.3542], ["C", "2i", 0.0668, 0.7475, 0.8432], ["C", "2i", 0.0479, 0.6053, 0.6119], ["C", "2i", 0.0392, 0.5283, 0.7501], ["C", "2i", 0.1882, 0.3267, 0.0634], ["C", "2i", 0.2318, 0.6264, 0.3986], ["C", "2i", 0.2238, 0.5564, 0.5259], ["C", "2i", 0.2491, 0.762, 0.7591], ["C", "2i", 0.3431, 0.3969, 0.0206], ["C", "2i", 0.4274, 0.9442, 0.2816], ["O", "2i", 0.0894, 0.0903, 0.8233], ["O", "2i", 0.2371, 0.7841, 0.1435], ["O", "2i", 0.4711, 0.1815, 0.7914]], "relaxed_in": "r²SCAN+rVV10", "starting_structure": "a measured one from the Crystallography Open Database"}, "ground_state": {"method": "r²SCAN+rVV10", "program": "dft", "energy_above_hull_meV_per_atom": 166}, "notes_on_the_results": {"notes": ["The crystal's relaxation moved far from the starting structure.", "Its volume ends 6% smaller and its cell's a ends 6% shorter than in the measured structure from which it began. The calculation leaves out thermal and zero-point expansion.", "The magnetic order is undecided, since the lowest states are too close to rank with confidence. One of them has opposed spins and no net moment, and the values are for another. The spins lie 7.5 Å or more apart and hardly couple, so they would be paramagnetic at all but the lowest temperatures.", "This is the lowest state found from 13 collinear starts. With the full k-points, and relaxed only where that promised a gain, the best other state, in which the share of Cu–Cu pairs that are opposed is all at 7.52 Å, all at 9.18 Å and all at 11.03 Å, lies within 0.1 meV per Cu of it."]}}